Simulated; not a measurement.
{"formula": "BeCrSnF6", "space_group": "P1", "property": "refractive index and optical absorption", "method": {"name": "r²SCAN+U+rVV10 by independent particles, moved to HSE06's gap, without excitons, local fields, phonons or spin–orbit coupling", "program": "dft", "known_error": "We have no test on magnets, and in our tests on 54 other crystals with direct gaps over 1.2 eV, it missed the refractive index measured below the gap by 3% on average."}, "notes": ["In a magnet one shift for all transitions is crude, and those within an ion's own shell, which colour many such crystals, are missing.", "The onsets share the error of HSE06's gap. In our tests on 44 magnetic insulators of 3d metals, HSE06 missed the measured gap, mostly an edge of absorption, by 0.7 eV on average, and was usually too wide.", "Coordinates of k are in the reciprocal axes of the conventional cell.", "The remaining notes are on the crystal's structure and ground state.", "In our tests on five chlorides and bromides, the gap in r²SCAN with a U was up to 1.5 eV too narrow. We have tested no fluoride, whose gap may be several eV too narrow.", "r²SCAN+U+rVV10 can choose the wrong magnetic order, or give one to a crystal that really has none."], "caution": "The crystal's structure or ground state is in some doubt; see the notes after the results.", "structure": {"cell": {"a": 4.971, "b": 4.942, "c": 5.465, "alpha": 82.85, "beta": 67.17, "gamma": 85.8}, "sites": [["Be", "1a", 0, 0, 0], ["Cr", "1a", 0.4055, 0.1358, 0.3476], ["Sn", "1a", 0.7398, 0.5898, 0.6833], ["F", "1a", 0.1112, 0.8656, 0.7391], ["F", "1a", 0.1453, 0.464, 0.4121], ["F", "1a", 0.2341, 0.0129, 0.1134], ["F", "1a", 0.6107, 0.2357, 0.5644], ["F", "1a", 0.7269, 0.8463, 0.2159], ["F", "1a", 0.8749, 0.2945, 0.9531]], "relaxed_in": "r²SCAN+U+rVV10 (U = 1 eV on Cr)", "starting_structure": "a calculated one from the Alexandria database"}, "values": {"refractive_index_at_long_wavelengths": 1.59, "electronic_permittivity": 2.52, "refractive_index_at_589_nm": 1.61, "refractive_index_at_589_nm_by_polarisation": {"at 43° from b": 1.59, "at 36° from c": 1.61, "at 55° from c": 1.63}, "birefringence_at_long_wavelengths": 0.033, "birefringence_at_589_nm": 0.043, "abbe_number": 38, "onset_of_direct_absorption_at_1_per_μm_eV": 4.12, "onset_above_band_gap_eV": 0.17, "onset_of_direct_absorption_at_10_per_μm_eV": 6.35, "direct_absorption_at_589_nm_per_μm": 0, "efficiency_of_an_ideal_solar_cell_0.5_μm_thick_by_direct_absorption_percent": 0.0}, "ground_state": {"method": "r²SCAN+U+rVV10", "program": "dft", "energy_above_hull_meV_per_atom": 83, "magnetic_order": "ferromagnetic", "kind_of_order_is_decided_in_this_method": false}, "notes_on_the_results": {"notes": ["Every transition is moved up by 1.53 eV, which makes the least direct gap 4.05 eV, as in HSE06. The band gap in HSE06 is 3.95 eV, and without phonons nothing is absorbed between the two.", "The transition across r²SCAN+U+rVV10's least direct gap, at the zone-boundary point k = (0, 0, 0.5), is weak: its Kane energy 2|p|²/m is 0.09 eV, as a mean over polarisations. The first transition at that point whose mean Kane energy is 1 eV or more lies 2.45 eV higher.", "Some polarisation reaches 1 per μm at 4.07 eV, and at 4.22 eV all of them do, a spread of 0.15 eV. The first polarisation lies at 52° from c and the last at 40° from b, 84° apart.", "Up to 11 eV, the mean ε₂, smoothed by 0.1 eV, has 6 peaks, of which the lowest in energy and the most prominent are 0.22 at 4.3 eV, 2.6 at 7.1 eV, 2.4 at 8.1 eV and 1.9 at 9.9 eV.", "The remaining notes are on the crystal's structure and ground state.", "The magnetic order is undecided, since the lowest states are too close to rank with confidence.", "The gap depends on the order: in r²SCAN+U+rVV10 and on the same k-points, another state, with opposed spins and no net moment, has a gap that is 0.07 eV wider."]}, "run_times": {"this_property": ["HSE06 single point with band energies (9 atoms, 75 k-points, bands at 7 k-points, spin-polarised): 48 s on 16 vCPUs (Intel Xeon).", "r²SCAN+U+rVV10 single point with independent-particle optics (9 atoms, 336 k-points, 71 bands, k·p interpolation between the k-points, spin-polarised): 2.2 min on 16 vCPUs (Intel Xeon).", "r²SCAN+U+rVV10 single point with independent-particle optics (9 atoms, 336 k-points, 1 k-point for the optics, 20 empty bands, spin-polarised): 71 s on 16 vCPUs (Intel Xeon).", "Together these used 68 vCPU-minutes."]}}